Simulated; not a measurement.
{"formula": "TlS", "space_group": "I4/mcm", "property": "Bader charges", "method": {"name": "r²SCAN+rVV10, with Bader's analysis of the density", "program": "our DFT code", "known_error": "In our tests on over 100 crystals, our DFT code's and VASP's mean charges of an element differed by 0.01 e in the median, and by about 0.3 e at most, in perchlorates, where our DFT code's match a calculation with all the electrons."}, "notes": ["Sites are numbered by element in the order of the structure's list, and are given only where an element's atoms differ by 0.05 e or more.", "A Bader charge is not an oxidation state: in a salt it's usually smaller, and in an alloy it also counts how the atoms share the space.", "Our own script averages the atoms' charges, and gives any maximum of the density on a bond between two like atoms of a non-metal or metalloid to those atoms.", "The values leave out spin–orbit coupling.", "The remaining notes are on the crystal's structure and ground state.", "Without spin–orbit coupling, a narrow gap in r²SCAN+rVV10 of a compound of Sb, Te, Hg or Tl can be too wide as well as too narrow."], "values": {"mean_charges_e": {"Tl": 0.77, "S": -0.77}, "charges_of_unlike_sites_e": {"Tl1": 0.63, "Tl2": 0.92}, "mean_basin_volumes_Å3": {"Tl": 24.3, "S": 27.3}}, "structure": {"cell": {"a": 7.761, "c": 6.855}, "sites": [["Tl", "4a", 0, 0, 0.25], ["Tl", "4b", 0, 0.5, 0.25], ["S", "8h", 0.1745, 0.6745, 0]], "relaxed_in": "r²SCAN+rVV10", "starting_structure": "a measured one from the Crystallography Open Database"}, "ground_state": {"method": "r²SCAN+rVV10", "program": "our DFT code", "energy_above_hull_meV_per_atom": 0, "magnetic_order": "none"}, "run_times": {"this_property": ["Our DFT code, r²SCAN+rVV10 single point with Bader charges (8 atoms, 192 k-points): 14 s on 4 vCPUs (AMD EPYC)."]}}